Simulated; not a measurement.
{"formula": "Ca4RuZn", "space_group": "C2/c", "property": "relaxed structure and formation energy", "method": {"name": "r²SCAN", "program": "dft", "known_error": "On alloys and other crystals with few anions or none in our tests, it missed measured formation enthalpies by 0.05 eV per atom and volumes by 1.5% on average. Its competing phases and elements may have used any of our builds. Put on one zero, their energies agreed within 0.13 meV per atom in nine of ten, but about one magnetic run in fifty ended in another state."}, "notes": ["A learned potential took the relaxation's first steps, and DFT finished it. No distortion of lower symmetry was looked for, except any that an order of spins or orbitals brings, so the crystal may be unstable against one.", "The hull is built from a list of measured and predicted phases of these elements, in the same method. Most of those were relaxed by a learned potential and then loosely by DFT, which in a few left the potential's cell as it was.", "In our tests the cohesive energies of 22 transition metals missed by 0.4 eV per atom on average, and a compound carries its elements' errors in proportion.", "The states at the Fermi level are averaged over about 0.1 eV.", "A label such as Ca1 counts that element's sites, in the structure's order.", "The formation energy is relative to fcc Ca, hcp Ru and hcp Zn.", "Our list of phases has no other structure of this formula, so none was compared."], "structure": {"cell": {"a": 9.315, "b": 13.643, "c": 6.486, "beta": 121.6}, "sites": [["Ca", "8f", 0.1142, 0.1678, 0.0849], ["Ca", "8f", 0.2146, 0.4376, 0.2915], ["Ru", "4e", 0, 0.0013, 0.25], ["Zn", "4e", 0, 0.6371, 0.25]], "relaxed_in": "r²SCAN", "before_relaxation": {"source": "a calculated one from the Alexandria database", "space_group": "C2/c", "cell": {"a": 9.309, "b": 13.674, "c": 6.429, "beta": 120.13}, "sites": [["Ca", "8f", 0.1137, 0.1686, 0.0822], ["Ca", "8f", 0.2152, 0.4359, 0.2982], ["Ru", "4e", 0, 0.0012, 0.25], ["Zn", "4e", 0, 0.6344, 0.25]]}}, "values": {"formation_energy_eV_per_atom": -0.007, "energy_above_hull_meV_per_atom": 88, "cohesive_energy_eV_per_atom": 2.69, "band_gap_eV": 0.0, "states_at_fermi_level_per_eV_per_atom": 0.71, "unenhanced_sommerfeld_coefficient_mJ_per_K2_per_mol_of_atoms": 1.67, "density_g_per_cm3": 3.09, "volume_Å3_per_atom": 29.25, "magnetic_order": "none", "dimensions_of_bonding": 3, "is_polar": false, "nearest_neighbours_Å": {"Ca–Ru": 2.88, "Ca–Zn": 3.16}, "neighbours": {"Ca1": "2 Ru at 2.94 and 2.96 Å, 2 Zn at 3.19 and 3.24 Å and 8 Ca at 3.42 to 3.95 Å", "Ca2": "2 Ru at 2.88 and 2.94 Å, 2 Zn at 3.16 and 3.30 Å and 8 Ca at 3.42 to 3.86 Å", "Ru": "8 Ca (2 at 2.88, 4 at 2.94 and 2 at 2.96 Å) and 2 Ru at 3.24 Å", "Zn": "8 Ca at 3.16 to 3.30 Å"}, "lowest_mixture_of_other_formulas": [{"formula": "CaRuZn", "space_group": "Imma", "share_of_atoms": 0.5, "formation_energy_eV_per_atom": -0.189, "structure_is_from": "Alexandria"}, {"formula": "Ca", "share_of_atoms": 0.5}], "energy_above_that_mixture_meV_per_atom": 88}, "notes_on_the_results": {"notes": ["No lower state came from starting with parallel or opposed spins. The relaxation ended with a net 0.19 μB in its cell of 12 atoms, which counts as only a trace, so the final run had no spin."]}, "run_times": {"relaxation_and_ground_state": ["The learned potential PET-MAD, first guess at the structure, which DFT may not use (12 atoms): 13 s on 4 vCPUs (AMD EPYC).", "r²SCAN single point, 4 runs (12 atoms): from 13 s (112 k-points, light settings) to 49 s (36 k-points, spin-polarised) on 4 vCPUs (AMD EPYC), summing to 95 s.", "r²SCAN single point, 9 runs: from 13 s (12 atoms, 90 k-points, spin-polarised, light settings) to 1.7 min (24 atoms, 64 k-points, spin-polarised, light settings) on 16 vCPUs (AMD EPYC), summing to 5.3 min.", "r²SCAN relaxation, 2 runs (12 atoms, 120 k-points, spin-polarised, 6 steps): 61 s each on 16 vCPUs (AMD EPYC).", "r²SCAN single point with band energies (12 atoms, 120 k-points, bands at 186 k-points): 21 s on 16 vCPUs (AMD EPYC).", "Together these used 2.2 vCPU-hours."]}}